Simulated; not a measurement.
{"series": "Loss of PF3 from Ru(PF3)ₙ as a neutral molecule, in the gas", "what_changes": "the number of ligands, n", "about": "These values are gathered from the members' own records, and the series may have further members that aren't given here. A pair of members is compared in the methods that have both. The methods disagree on it if two put it in opposite orders, each by more than any stated margin, and it's otherwise too close to tell if one is within that margin. Signs are counted likewise. A percentage is null where the mean size is within the margin. Agreement between methods doesn't show that they're right.", "quantities": [{"quantity": "the reaction's enthalpy at 298 K, in kJ/mol", "methods_and_checks": ["Single points, in Gaussian bases, on PBE0-D3(BJ) structures, with shared vibrational and spin–orbit terms. CCSD(T) is in a triple-zeta basis, with MP2's correction to quadruple zeta. A member may never have been made. The check that follows covers only the members that are marked as within it. On 25 measured binding enthalpies of neutral ligands (mostly CO on transition metals, and amines and ethers on group 13), ωB97M-V is off by a mean of 13 kJ/mol (12%), and misses the marks that were set beforehand."], "members": [{"member": "Ru(PF3)5", "note": "It's within the check.", "ωB97M-V": 179.2, "PBE0-D3(BJ)": 185.6, "r²SCAN-D4": 184.5, "ωB97M(2)": 190.5, "CCSD(T)": 179.6}, {"member": "Ru(PF3)4", "note": "It's within the check. In ωB97M-V the triplet of Ru(PF3)3 is only 7 kJ/mol higher, which is too little to be sure of its spin.", "ωB97M-V": 174.9, "PBE0-D3(BJ)": 187.4, "r²SCAN-D4": 188.2, "ωB97M(2)": 188.0, "CCSD(T)": 180.4}, {"member": "Ru(PF3)3", "note": "It's within the check. In ωB97M-V the triplet of Ru(PF3)3 is only 7 kJ/mol higher, which is too little to be sure of its spin. In ωB97M-V the triplet of Ru(PF3)2 is only 2 kJ/mol higher, which is too little to be sure of its spin.", "ωB97M-V": 152.7, "PBE0-D3(BJ)": 168.7, "r²SCAN-D4": 175.2, "ωB97M(2)": 163.6, "CCSD(T)": 153.7}], "agreement": {"margin": 4.0, "all methods": {"on_each_member's_sign": {"agree": 3, "disagree": 0}, "on_each_pair's_order": {"agree": 2, "disagree": 0, "too_close_to_tell": 1}}, "PBE0-D3(BJ) against ωB97M-V": {"on_each_member's_sign": {"agree": 3, "disagree": 0}, "on_each_pair's_order": {"agree": 2, "disagree": 0, "too_close_to_tell": 1}, "mean_difference": 11.6, "mean_absolute_difference_as_percent_of_the_mean_size": 6.9, "mean_absolute_difference_in_changes_between_members_as_percent_of_their_mean_size": 36.2}, "r²SCAN-D4 against ωB97M-V": {"on_each_member's_sign": {"agree": 3, "disagree": 0}, "on_each_pair's_order": {"agree": 2, "disagree": 0, "too_close_to_tell": 1}, "mean_difference": 13.7, "mean_absolute_difference_as_percent_of_the_mean_size": 8.1, "mean_absolute_difference_in_changes_between_members_as_percent_of_their_mean_size": 64.9}, "ωB97M(2) against ωB97M-V": {"on_each_member's_sign": {"agree": 3, "disagree": 0}, "on_each_pair's_order": {"agree": 2, "disagree": 0, "too_close_to_tell": 1}, "mean_difference": 11.8, "mean_absolute_difference_as_percent_of_the_mean_size": 7.0, "mean_absolute_difference_in_changes_between_members_as_percent_of_their_mean_size": 8.3}, "CCSD(T) against ωB97M-V": {"on_each_member's_sign": {"agree": 3, "disagree": 0}, "on_each_pair's_order": {"agree": 2, "disagree": 0, "too_close_to_tell": 1}, "mean_difference": 2.3, "mean_absolute_difference_as_percent_of_the_mean_size": 1.4, "mean_absolute_difference_in_changes_between_members_as_percent_of_their_mean_size": 19.2}}}, {"quantity": "the length of the bond that breaks, in Å", "methods_and_checks": ["Relaxed in PBE0-D3(BJ), in the DFT code. On 33 measured gas-phase bond lengths, PBE0-D3(BJ) is off by a mean of 0.009 Å (0.5%), and passes the marks that were set beforehand."], "members": [{"member": "Ru(PF3)5", "PBE0-D3(BJ)": 2.235}, {"member": "Ru(PF3)4", "PBE0-D3(BJ)": 2.236}, {"member": "Ru(PF3)3", "PBE0-D3(BJ)": 2.191}]}]}